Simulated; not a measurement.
{"formula": "Ti2Rh5Ga", "space_group": "Pbam", "property": "relaxed structure and formation energy", "method": {"name": "r²SCAN", "program": "dft", "known_error": "On alloys and other crystals with few anions or none in our tests, it missed measured formation enthalpies by 0.05 eV per atom and volumes by 1.5% on average. Its competing phases and elements may have used any of our builds. Put on one zero, their energies agreed within 0.13 meV per atom in nine of ten, but about one magnetic run in fifty ended in another state."}, "notes": ["A learned potential took the relaxation's first steps, and DFT finished it. No distortion of lower symmetry was looked for, except any that an order of spins or orbitals brings, so the crystal may be unstable against one.", "The hull is built from a list of measured and predicted phases of these elements, in the same method. Most of those were relaxed by a learned potential and then loosely by DFT, which in a few left the potential's cell as it was.", "In our tests the cohesive energies of 22 transition metals missed by 0.4 eV per atom on average, and a compound carries its elements' errors in proportion.", "The states at the Fermi level are averaged over about 0.1 eV.", "A label such as Rh1 counts that element's sites, in the structure's order.", "The formation energy is relative to ω-Ti (lower in r²SCAN than its usual form), fcc Rh and α-Ga.", "Our list of phases has no other structure of this formula, so none was compared."], "structure": {"cell": {"a": 5.352, "b": 10.573, "c": 3.946}, "sites": [["Ti", "4g", 0.1857, 0.1384, 0], ["Rh", "2b", 0, 0, 0.5], ["Rh", "4g", 0.197, 0.3876, 0], ["Rh", "4h", 0.0636, 0.7468, 0.5], ["Ga", "2d", 0, 0.5, 0.5]], "relaxed_in": "r²SCAN", "before_relaxation": {"source": "a calculated one from the Alexandria database", "space_group": "Pbam", "cell": {"a": 5.405, "b": 10.667, "c": 3.976}, "sites": [["Ti", "4g", 0.1851, 0.1387, 0], ["Rh", "2b", 0, 0, 0.5], ["Rh", "4g", 0.197, 0.3877, 0], ["Rh", "4h", 0.0636, 0.747, 0.5], ["Ga", "2d", 0, 0.5, 0.5]]}}, "values": {"formation_energy_eV_per_atom": -0.842, "energy_above_hull_meV_per_atom": 0, "cohesive_energy_eV_per_atom": 5.77, "band_gap_eV": 0.0, "states_at_fermi_level_per_eV_per_atom": 0.56, "unenhanced_sommerfeld_coefficient_mJ_per_K2_per_mol_of_atoms": 1.32, "density_g_per_cm3": 10.11, "volume_Å3_per_atom": 13.96, "magnetic_order": "none", "dimensions_of_bonding": 3, "is_polar": false, "nearest_neighbours_Å": {"Rh–Ga": 2.53, "Ti–Rh": 2.63}, "neighbours": {"Ti": "10 Rh at 2.63 to 2.75 Å and 2 Ga at 2.98 Å [cuboctahedron]", "Rh1": "4 Ti at 2.65 Å, 2 Ga at 2.68 Å and 6 Rh (2 at 2.70 and 4 at 2.82 Å) [cuboctahedron]", "Rh2": "2 Ga at 2.53 Å, 4 Ti at 2.63 to 2.75 Å and 6 Rh (2 at 2.78, 2 at 2.80 and 2 at 2.82 Å)", "Rh3": "1 Ga at 2.63 Å, 4 Ti (2 at 2.65 and 2 at 2.67 Å) and 7 Rh at 2.68 to 2.80 Å [cuboctahedron]", "Ga": "8 Rh (4 at 2.53, 2 at 2.63 and 2 at 2.68 Å) and 4 Ti at 2.98 Å [cuboctahedron]"}, "shortest_distances_of_other_pairs_Å": {"Ti–Ti": 3.54, "Ga–Ga": 3.95}, "lowest_mixture_of_other_formulas": [{"formula": "TiRh3", "space_group": "Pm-3m", "share_of_atoms": 0.5, "formation_energy_eV_per_atom": -0.671, "structure_is_from": "the Materials Project"}, {"formula": "Rh2TiGa", "space_group": "I4/mmm", "share_of_atoms": 0.5, "formation_energy_eV_per_atom": -0.951, "structure_is_from": "OQMD"}], "energy_above_that_mixture_meV_per_atom": -31}, "notes_on_the_results": {"notes": ["The relaxed crystal is itself among the listed phases, one from Alexandria.", "No lower state came from starting with parallel or opposed spins."]}, "run_times": {"relaxation_and_ground_state": ["The learned potential PET-MAD, first guess at the structure, which DFT may not use (16 atoms): 7 s on 4 vCPUs (AMD EPYC).", "r²SCAN single point, 2 runs (16 atoms): 18 s (140 k-points, light settings) and 31 s (48 k-points, spin-polarised) on 4 vCPUs (Intel Xeon).", "r²SCAN single point, 11 runs (16 atoms): from 9 s to 26 s (both of those: 140 k-points, spin-polarised, light settings) on 16 vCPUs, summing to 2.5 min.", "r²SCAN relaxation (16 atoms, 180 k-points, 6 steps): 14 s on 16 vCPUs (AMD EPYC).", "r²SCAN single point with band energies (16 atoms, 192 k-points, bands at 202 k-points): 23 s on 16 vCPUs (AMD EPYC).", "Together these used 53 vCPU-minutes."]}}